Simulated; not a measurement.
{"formula": "Ca3Bi2O", "space_group": "Cmcm", "property": "band gap", "method": {"name": "HSE06, without phonons or spin–orbit coupling, but for the values that name the coupling", "program": "dft", "known_error": "In our tests HSE06 closed several narrow gaps, of up to 0.3 eV, and an optical one of 0.75 eV. A zero can also be false where the real crystal has a lower symmetry."}, "notes": ["The calculation keeps the crystal's symmetry, so it could miss a gap that needs orbitals or charges to order, or atoms to pair."], "structure": {"cell": {"a": 3.694, "b": 24.343, "c": 7.025}, "sites": [["Ca", "4c", 0, 0.2033, 0.25], ["Ca", "8f", 0, 0.4039, 0.5041], ["Bi", "4c", 0, 0.0016, 0.25], ["Bi", "4c", 0, 0.818, 0.25], ["O", "4c", 0, 0.6498, 0.25]], "relaxed_in": "r²SCAN+rVV10", "starting_structure": "a calculated one from the Alexandria database"}, "values": {"band_gap_eV": 0.0, "band_gap_with_spin_orbit_eV": 0.0}, "ground_state": {"method": "r²SCAN+rVV10", "program": "dft", "energy_above_hull_meV_per_atom": 38, "band_gap_eV": 0.0, "band_gap_with_spin_orbit_eV": 0.0, "magnetic_order": "none"}, "notes_on_the_results": {"notes": ["When HSE06 is made self-consistent with spin–orbit coupling, there is still no gap."]}, "run_times": {"this_property": ["HSE06 single point with band energies (12 atoms, 80 k-points, bands at 6 k-points): 2.4 min on 32 vCPUs (AMD EPYC).", "r²SCAN+SOC single point with band energies (12 atoms, 135 k-points, with a search for the band edges over many further k-points): 21 s on 16 vCPUs (AMD EPYC).", "HSE06+SOC single point with band energies (12 atoms, 80 k-points, bands at 2 k-points): 47 min on 32 vCPUs (AMD EPYC).", "r²SCAN single point (12 atoms, 36 k-points): 10 s on 4 vCPUs (AMD EPYC).", "r²SCAN single point (12 atoms, 360 k-points): 14 s on 16 vCPUs (AMD EPYC).", "r²SCAN single point with band energies (12 atoms, 144 k-points, bands at 168 k-points): 18 s on 16 vCPUs (AMD EPYC).", "Together these used 27 vCPU-hours."]}}